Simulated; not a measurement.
{"step": "cyclo[C(CHCH3)CHCHCHCH]* + O* → cyclo[C(CHCH2)CHCHCHCH]* + OH*", "face": "Rh(211)", "about": "Part of a network of reactions for the thermal atomic layer deposition of Rh on itself. The slab was cut from the crystal at rev-vdW-DF2's lattice (a = 3.811 Å), and is 8.4 Å thick, with its lowest 50% of atoms held. It has (111) terraces three atoms wide, between (100) steps. In rev-vdW-DF2's tests of this slab with Cl, CO and an adatom, a finer k-mesh than the energies' moved an energy of adsorption by up to 0.02 eV (1.3%), a wider cell (where the site was the same) by 0.006 eV (0.4%), and more held layers by 0.03 eV (1.7%), where the percentages are of those energies' mean size. The clean slab has no moment in rev-vdW-DF2, but r²SCAN+rVV10 has a magnetic state that is 2 meV an atom lower, which isn't used.", "method": "Plane-wave PAW DFT in our DFT code. rev-vdW-DF2 made the structures and vibrations, from starts that learned potentials proposed, and r²SCAN+rVV10, optB88-vdW and RPBE are single points on those structures. optB88-vdW is close kin to rev-vdW-DF2, so their agreement shows little, and RPBE has no dispersion, so it binds large fragments too weakly. A star marks what is adsorbed. Each fragment is alone in its cell on a clean face, where a film that grows is crowded and rough. Energies are electronic, with no zero-point energy unless they say so. The slab is Rh72, with its lowest 36 atoms held, in a cell of 1.07 nm² by 25 Å, with a dipole correction. Its k-mesh is 2×2 shifted for structures and 3×3 for energies, which are extrapolated from a Gaussian smearing of 0.2 eV. Each energy had a search for lower electronic states. rev-vdW-DF2's also tested for a magnet, and the other methods have spin only where it found one. Wavenumbers are with the slab held still, so by the reduced mass the stretch of a bond to one of its atoms is too low, by up to about half where that atom is much the lighter. Reactants and products are each at their lowest found, and apart, from runs that aren't among those timed here. Atoms count as bonded within 1.22 times the sum of their covalent radii plus 0.1 Å, and hollows of different stacking aren't told apart.", "search": "The learned potential PET-MAD began 18 scans and 40 guesses with the bonds half made, and refined the lowest, which it also tried at 24 other places. Another learned potential climbed from 32 copies of the lowest tops. DFT tried 2 of the lowest paths, and a lower one may exist. Moves between sites and conformers are taken to be faster than the step. One calculator jumped between all these structures, which is the likely cause of any warning on its trajectory's energy.", "known_errors": ["Against 15 barriers of small molecules on Ru, Rh, Ir and NiAl, derived from measurements (three are those of functionals that match molecular beams, one of them RPBE), the mean absolute error was 0.41 eV (46% of the mean size) in rev-vdW-DF2, 0.50 (55%) in r²SCAN+rVV10, 0.35 (39%) in optB88-vdW and 0.16 (18%) in RPBE. On average rev-vdW-DF2 put the 7 from the gas 0.56 eV (77%) too low, the 5 splittings on the surface 0.29 eV (31%) too low and the 3 recombinations 0.28 eV (22%) too high. In rev-vdW-DF2, 29 differences between them of over 0.2 eV (0.87 on average) were 58% off, and 86% had the right sign. So rev-vdW-DF2 missed our pass mark (0.2 eV and 25%, with differences under 50% off and 85% right in sign). RPBE met it. Trends between faces are barely tested. No measured case had a halogen, a precursor or a large ligand, or was on Mo or a silicide.", "A random 162 steps were searched again on PET-MAD alone, about three times as hard and from another seed. In rev-vdW-DF2 its top was over 0.1 eV lower (about 14% of a typical barrier) in 24, and that much higher in 11. Only 10 of the lower ones were converged saddles that lead to the products, and those were at most 0.5 eV lower.", "As a test of the program alone, VASP made r²SCAN+rVV10 single points on the same structures for 1099 steps of smaller fragments without spin. Its barriers differed from our DFT code's by a mean 0.004 eV (0.6% of their mean size), and by at most 0.03."], "outcome": "The top is a saddle that was converged on DFT's forces, with a negative curvature along its mode. DFT relaxations from its two sides gave the structures before and after it. Those could stop at 0.05 eV/Å, so either may be a shelf and no true minimum.", "top_above_the_reactants_eV": {"rev-vdW-DF2": 1.14, "r²SCAN+rVV10": 1.17, "optB88-vdW": 1.24, "RPBE": 1.36, "range": "0.22 eV, 18% of their mean size (0.10 eV without RPBE)"}, "reaction_energy_eV": {"rev-vdW-DF2": -0.46, "r²SCAN+rVV10": -0.56, "optB88-vdW": -0.42, "RPBE": -0.48, "range": "0.14 eV, 29% of their mean size (0.14 eV without RPBE)", "signs": "agree"}, "rates": {"about": "By transition-state theory, at kT/h over the highest in free energy of the top and the two sides, with no tunnelling, diffusion or count of equivalent paths. Where two fragments meet, a constant is per site, and is to be multiplied by both coverages. The adsorbate's atoms vibrate harmonically on a rigid slab, with imaginary modes and those under 50 cm⁻¹ raised to that, which understates the entropy of what is loosely bound.", "°C": [200, 300, 400], "forward": {"rev-vdW-DF2_zero_point_change_to_the_top_eV": -0.15, "rev-vdW-DF2_prefactor_over_the_top_at_300_°C_per_s": "1.3e+12", "log10_rate_constant_per_s": {"rev-vdW-DF2": [1.5, 3.4, 4.7], "r²SCAN+rVV10": [1.2, 3.1, 4.5], "optB88-vdW": [0.5, 2.5, 4.0], "RPBE": [-0.9, 1.4, 3.0], "range": [2.4, 2.0, 1.7], "range_without_RPBE": [1.0, 0.9, 0.7]}}, "backward": {"rev-vdW-DF2_zero_point_change_to_the_top_eV": -0.15, "rev-vdW-DF2_prefactor_over_the_top_at_300_°C_per_s": "1.6e+12", "log10_rate_constant_per_s": {"rev-vdW-DF2": [-3.3, -0.6, 1.3], "r²SCAN+rVV10": [-4.6, -1.6, 0.4], "optB88-vdW": [-3.8, -1.0, 1.0], "RPBE": [-5.8, -2.7, -0.4], "range": [2.5, 2.1, 1.7], "range_without_RPBE": [1.3, 1.0, 0.9]}}}, "in_rev-vdW-DF2": {"apart": {"cyclo[C(CHCH3)CHCHCHCH]*": "C to 1 Rh (×5)", "O*": "O to 2 Rh", "cyclo[C(CHCH2)CHCHCHCH]*": "C to 1 Rh (×7)", "OH*": "O to 2 Rh"}, "along_the_path": {"before": {"eV_against_the_top_on_the_structures_mesh": -1.02, "parting_C1–H4_Å": 1.1, "forming_H4–O16_Å": 2.43, "bonded": "C to 1 Rh (×6); O to 2 Rh"}, "top": {"eV_against_the_top_on_the_structures_mesh": 0.0, "parting_C1–H4_Å": 1.35, "forming_H4–O16_Å": 1.38, "bonded": "C to 1 Rh (×7); O to 2 Rh"}, "after": {"eV_against_the_top_on_the_structures_mesh": -1.38, "parting_C1–H4_Å": 2.58, "forming_H4–O16_Å": 0.98, "bonded": "C to 1 Rh (×7); O to 2 Rh"}}, "at_the_top": {"bonds_to_the_slab_Å": {"C1–Rh(s)": [2.37], "C5–Rh(s)": [2.15], "C7–Rh(s)": [2.17], "C8–Rh(s)": [2.18], "C10–Rh(s)": [2.24], "C12–Rh(s)": [2.17], "C14–Rh(s)": [2.16], "O16–Rh(s)": [1.95, 1.96]}, "own_bonds_Å": {"C1–H4": 1.35, "C1–C5": 1.47, "C5–C7": 1.45, "C7–C8": 1.45, "C8–C10": 1.46, "C10–C12": 1.43, "C7–C14": 1.49, "C12–C14": 1.48}, "bader_charge_e": -0.83, "bader_charges_e": {"C1": -0.2, "C5": -0.07, "C7": -0.07, "C8": -0.09, "C10": -0.08, "C12": -0.09, "C14": -0.1, "O16": -0.85}, "work_function_eV": {"clean": 5.15, "with_it": 4.4}, "d_band_centre_of_the_bonded_atoms_when_clean_eV": -1.68, "largest_move_of_a_slab_atom_Å": 0.35, "wavenumbers_cm-1": "1566i 107 113 122 233 243 247 301 353 365 373 443 463 564 574 581 624 640 745 752 765 797 817 845 866 939 957 972 995 1031 1072 1139 1180 1245 1271 1277 1319 1344 1370 1395 1416 2897 2931 3025 3047 3089 3092 3113", "structure_Å": "C1 0.00 0.00 1.80; H2 -0.91 0.11 2.42; H3 0.66 -0.80 2.16; H4 -0.78 -0.78 1.02; C5 0.69 1.29 1.66; H6 1.73 1.32 2.03; C7 -0.04 2.55 1.77; C8 0.49 3.84 2.11; H9 1.47 4.03 2.56; C10 -0.62 4.78 2.18; H11 -0.56 5.75 2.67; C12 -1.83 4.07 1.88; H13 -2.83 4.37 2.21; C14 -1.50 2.67 1.54; H15 -2.18 1.86 1.84; O16 -1.69 -1.82 1.13; Rh(s) 0.47 0.73 -0.40; Rh(s) 0.85 3.43 -0.01; Rh(s) -1.28 5.12 0.06; Rh(s) -1.62 2.57 -0.61; Rh(s) -1.22 -3.38 0.06; Rh(s) -3.33 -1.63 0.07"}}, "run_times": ["a search for a fragment's poses with the learned potential PET-MAD (87 atoms): 698 s on 16 vCPUs (AMD EPYC).", "a search for a step's saddles with the learned potential PET-MAD (88 atoms): 1,834 s on 16 vCPUs (AMD EPYC).", "rev-vdW-DF2 search for a saddle and its ends in our DFT code, with the learned potential PET-MAD choosing the steps (88 atoms): 841 s on 16 vCPUs (AMD EPYC).", "rev-vdW-DF2 relaxation of a slab in our DFT code (72 atoms): 34 s on 16 vCPUs (AMD EPYC).", "rev-vdW-DF2 single point on a slab in our DFT code, with a search for lower electronic states, 3 runs (72 to 88 atoms): 25 to 471 s each on 16 vCPUs (AMD EPYC, Intel Xeon).", "r²SCAN+rVV10 single point on a slab in our DFT code, with a search for lower electronic states, 2 runs (72 to 88 atoms): 122 to 206 s each on 16 vCPUs (AMD EPYC).", "optB88-vdW single point on a slab in our DFT code, with a search for lower electronic states, 2 runs (72 to 88 atoms): 38 to 57 s each on 16 vCPUs (AMD EPYC).", "RPBE single point on a slab in our DFT code, with a search for lower electronic states, 2 runs (72 to 88 atoms): 29 to 56 s each on 16 vCPUs (AMD EPYC).", "searches for saddles and their ends with a learned potential, and not DFT (88 atoms): 13 s on one shared H100.", "rev-vdW-DF2 force constants of an adsorbate by finite differences in our DFT code, 3 runs (88 atoms): 602 to 1,586 s each on 16 vCPUs (AMD EPYC, Intel Xeon)."]}